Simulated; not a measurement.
{"formula": "Ta2RhAu", "space_group": "I4/mmm", "property": "orbital make-up of the electronic states", "method": {"name": "r²SCAN, with Löwdin's projections of the states", "program": "our DFT code", "known_error": "In our tests on 61 crystals, our DFT code and VASP agreed within 0.05 eV on a centre and 1 point on a share nine times in ten, but another choice of orbitals often changes a share by 10 to 60% of itself, and typically moves a centre by 0.1 eV, or by 0.3 for an early metal's d and 0.7 for a metal's p."}, "notes": ["Our DFT code projects the states on free atoms' orbitals, made orthogonal by Löwdin's method, and our own script averages over energy, so counts and shares are approximate.", "A shell's centre is the mean energy of the middle 80% of its filled states, over all its element's atoms, and its marks are the means around their 10% and 90% points. Its count includes its share of the bonds, so a formally empty shell has one too.", "Energies are from the Fermi level, and states are counted down to −12 eV, or −17 for Ta 5d. A shell may have gaps between its marks, so its centre is a mean and needn't be a level. Weight in a distant band can pull a mark far out, and the centre too.", "Densities of states are of both spins, and are converged to about 5%, except beside narrow peaks and in dips. Those at the Fermi level are averaged over about 0.1 eV, so beside a steep edge they take in its tail.", "The rest of the states lies in shells that aren't named, such as most elements' outer s, or in no orbital, as between the atoms. Most metals' empty p shells aren't projected on, so their neighbours' counts and shares take in part of that weight.", "These states are calculated without spin–orbit coupling, which would split Au 5d and Ta 5d."], "structure": {"cell": {"a": 3.974, "c": 8.243}, "sites": [["Ta", "4d", 0, 0.5, 0.25], ["Rh", "2a", 0, 0, 0], ["Au", "2b", 0, 0, 0.5]], "relaxed_in": "r²SCAN", "starting_structure": "a calculated one from the Alexandria database"}, "values": {"filled_shells": {"Ta 5d": {"electrons_per_atom": 4.0, "centre_eV": -2.54, "lower_mark_eV": -6.2, "upper_mark_eV": -0.5}, "Rh 4d": {"electrons_per_atom": 8.3, "centre_eV": -3.02, "lower_mark_eV": -5.4, "upper_mark_eV": -1.3}, "Au 5d": {"electrons_per_atom": 9.4, "centre_eV": -5.98, "lower_mark_eV": -6.8, "upper_mark_eV": -3.5}}, "states_at_the_fermi_level_per_eV_per_atom": 0.6, "mean_states_per_eV_per_atom_in_ranges_from_the_fermi_level": {"−1.5 to 0 eV": 0.76, "−0.3 to 0 eV": 0.65, "0 to 0.3 eV": 0.59, "0 to 1.5 eV": 0.77}, "shares_at_the_fermi_level_percent": {"Ta 5d": 61, "Rh 4d": 24, "Au 5d": 6, "the rest": 9}, "states_at_the_fermi_level_per_eV_per_atom_of_its_element": {"Ta 5d": 0.73, "Rh 4d": 0.57, "Au 5d": 0.14}}, "ground_state": {"method": "r²SCAN", "program": "our DFT code", "energy_above_hull_meV_per_atom": 66, "magnetic_order": "none"}, "notes_on_the_results": {"notes": ["Within 1.5 eV of the Fermi level the density of states, per eV and atom and averaged over about 0.1 eV, is highest (1.09) at +1.40 eV. Within 1.5 eV of the Fermi level it is lowest (0.56) at +0.30 eV."]}, "run_times": {"this_property": ["Our DFT code, r²SCAN single point with density of states (4 atoms, 10×10×10 k-mesh, 18×18×18 k-mesh for the density of states): 48 s on 4 vCPUs (Intel Xeon)."]}}